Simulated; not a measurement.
{"formula": "Ca3Ga3Ge2", "space_group": "Cmcm", "property": "orbital make-up of the electronic states", "method": {"name": "r²SCAN, with Löwdin's projections of the states", "program": "our DFT code", "known_error": "In our tests on 61 crystals, our DFT code and VASP agreed within 0.05 eV on a centre and 1 point on a share nine times in ten, but another choice of orbitals often changes a share by 10 to 60% of itself, and typically moves a centre by 0.1 eV, or by 0.3 for an early metal's d and 0.7 for a metal's p."}, "notes": ["Our DFT code projects the states on free atoms' orbitals, made orthogonal by Löwdin's method, and our own script averages over energy, so counts and shares are approximate.", "A shell's centre is the mean energy of the middle 80% of its filled states, over all its element's atoms, and its marks are the means around their 10% and 90% points. Its count includes its share of the bonds, so a formally empty shell has one too.", "Energies are from the Fermi level, and states are counted down to −17 eV. A shell may have gaps between its marks, so its centre is a mean and needn't be a level. Weight in a distant band can pull a mark far out, and the centre too.", "Densities of states are of both spins, and are converged to about 5%, except beside narrow peaks and in dips. Those at the Fermi level are averaged over about 0.1 eV, so beside a steep edge they take in its tail.", "The rest of the states lies in shells that aren't named, such as most elements' outer s, or in no orbital, as between the atoms. Most metals' empty p shells aren't projected on, so their neighbours' counts and shares take in part of that weight.", "The empty d shell of Ca is projected on for the shares, and not for the counts.", "The d shell of Ca is wide enough to take in part of the neighbours' states, so its weight at the Fermi level can be too high."], "values": {"filled_shells": {"Ga 4s": {"electrons_per_atom": 1.2, "centre_eV": -6.88, "lower_mark_eV": -10.4, "upper_mark_eV": -2.8}, "Ga 4p": {"electrons_per_atom": 2.6, "centre_eV": -2.95, "lower_mark_eV": -8.2, "upper_mark_eV": -0.8}, "Ge 4s": {"electrons_per_atom": 1.3, "centre_eV": -9.12, "lower_mark_eV": -10.7, "upper_mark_eV": -4.5}, "Ge 4p": {"electrons_per_atom": 3.4, "centre_eV": -3.0, "lower_mark_eV": -6.8, "upper_mark_eV": -1.1}}, "states_at_the_fermi_level_per_eV_per_atom": 0.29, "mean_states_per_eV_per_atom_in_ranges_from_the_fermi_level": {"−1.5 to 0 eV": 0.33, "−0.3 to 0 eV": 0.22, "0 to 0.3 eV": 0.37, "0 to 1.5 eV": 0.43}, "shares_at_the_fermi_level_percent": {"Ca 3d": 41, "Ga 4p": 37, "Ge 4p": 11, "Ga 4s": 3, "Ge 4s": 2, "the rest": 5}, "states_at_the_fermi_level_per_eV_per_atom_of_its_element": {"Ca 3d": 0.32, "Ga 4s": 0.026, "Ga 4p": 0.29, "Ge 4s": 0.024, "Ge 4p": 0.13}}, "structure": {"cell": {"a": 4.092, "b": 11.449, "c": 15.918}, "sites": [["Ca", "4c", 0, 0.0569, 0.25], ["Ca", "8f", 0, 0.3484, 0.0918], ["Ga", "4c", 0, 0.7861, 0.25], ["Ga", "8f", 0, 0.0631, 0.0591], ["Ge", "8f", 0, 0.3509, 0.6182]], "relaxed_in": "r²SCAN", "starting_structure": "a calculated one from the Alexandria database"}, "ground_state": {"method": "r²SCAN", "program": "our DFT code", "energy_above_hull_meV_per_atom": 52, "magnetic_order": "none"}, "notes_on_the_results": {"notes": ["Within 1.5 eV of the Fermi level the density of states, per eV and atom and averaged over about 0.1 eV, is highest (0.59) at −1.35 eV. Within 1.5 eV of the Fermi level it is lowest (0.18) at −0.25 eV."]}, "run_times": {"this_property": ["Our DFT code, r²SCAN single point with density of states, 2 runs (16 atoms, 243 k-points, 1,445-point k-mesh for the density of states): 44 s to 1.9 min each on 16 vCPUs.", "Of these, the runs added for the analysis of the shells (methods run: r²SCAN) used 12 vCPU-minutes.", "Of these, the runs added for the analysis of the Fermi level (methods run: r²SCAN) used 30 vCPU-minutes.", "A calculation may also rest on runs that weren't added for it."]}}